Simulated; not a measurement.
{"material": "amorphous SiO₂/largely crystalline HfO₂ with an oxide layer of Ta, at 10.9×10¹⁴ cations/cm²", "family": "thinner and thicker dipole layers between amorphous silica and largely crystalline hafnia", "design": {"dopant": "Ta", "codopant": null, "share": 50, "cations": 12}, "added_cations_1e14_per_cm2": {"Ta": 10.88}, "method": "Learned potentials made this structure. NEP89 quenched the two films, and PET-MAD relaxed them, and then, with every mass set to 25 u, melted the middle of the stack at 5000 K, held it at 3200 K for 4.5 ps, cooled it to 1400 K in 9 ps and then to 100 K, and relaxed it. r²SCAN at 500 eV (PAW, Γ point, dipole correction) then relaxed it for up to 12 steps, towards 0.12 eV/Å. Atoms tagged 0 stayed where the potentials put them, and those tagged 2 moved as one body. The undoped stacks' and crystalline oxides' values were calculated beforehand in the DFT code, with the same PAW files. A threshold shift is the vacuum step of a blank, which is the same stack with a layer of HfO₂, less this stack's. The blank's layer has as many cations as this one. What HSE06 adds to the blank is taken from a blank with eight. No cell was tested for whether bonds still join the silica to the hafnia.", "check_against_measurements": "At this dose the method failed its check. With La, Al and Y, mean shifts from the blank were 0.37 V off, where predicting no shift gives 0.29, though the three came out in the measured order. From the stack with no layer, which wasn't the check's zero, they were 0.20 V off. The measured values were interpolated or scaled from other doses, and the other elements and quantities are unchecked at this one. Measured with Ta alone, in other stacks: about +0.1 V from a cap of unknown dose (Sato et al., VLSI Symposium 2008).", "limits": "There is no silicon channel, gate metal or fixed charge, and the layer was put at the interface by hand. The potentials have no explicit long-range electrostatics. PET-MAD's energies favour large dipoles more than r²SCAN's do, so it probably exaggerates differences between layers. The slab's free faces can set its gap. The melt's height is fixed by an assumed volume for each oxide, which the added thickness mostly repeats.", "note": "This is one small glass. Its step scatters from glass to glass by 0.6 to 1.2 V, depending on the layer, so only the mean of many is a prediction. A state's shares are as the DFT code divides it among the atoms, and another division would give other shares.", "zero_of_the_shifts": "The blank only adds HfO₂ to HfO₂, which should shift nothing, yet its vacuum step lies 0.41 ± 0.05 V from that of the stack with no layer, for an unknown cause. So the zero of these shifts is unsure by about that much, and those from the blank were mostly more negative than the measured ones. This layer's mean shift is negative from the blank and positive from the stack with no layer, so the calculation doesn't show which way it moves a threshold.", "threshold_shift_of_all_cells_V": {"mean": -0.365, "standard_error": 0.061, "cells": 128, "mean_from_the_stack_with_no_layer": 0.045}, "r2SCAN": {"vacuum_step_hafnia_less_silica_eV": -1.638, "slab_gap_eV": 3.896, "highest_filled_state_shares": {"Si": 0.0, "O": 0.97, "Hf": 0.02, "Ta": 0.02}, "lowest_empty_state_shares": {"Si": 0.0, "O": 0.36, "Hf": 0.27, "Ta": 0.37}, "threshold_shift_V": -0.205, "largest_force_left_eV_per_angstrom": 0.267, "dopants": {"Ta": {"effective_coordination_number": 5.09, "oxygen_bond_angstrom": 1.948, "share_of_its_oxygens_on_Si": 0.29, "share_of_its_oxygens_on_Hf": 0.62}}, "Si_O_Si_bridges": 40, "oxygens_on_one_Si": 16, "O_O_bonds": 0}, "structure_from_the_learned_potentials": {"cell_angstrom": [10.5, 10.5, 32.0], "elements": "Si O O O O Si O Si O O O O O O O O Si O O O O Si Si O Si Si Si Si O O O O O O O O O Si O O O Si Si O O O Si O Si Si Si Si O O Si O O O O O O O Si Si O O Si Si O Si O O Hf O O O Hf O O Hf O Hf Hf Hf O O O Hf Hf Hf O O O O O O O O O O O Hf O Hf Hf O O O Hf Hf O Hf O Hf O O O O O Hf Hf O O O O O Hf O O O O Hf Hf O Hf O O O O O O O Hf Hf Ta Ta O O Ta Ta O O O O O Ta O O O O O O O Ta O Ta O O O Ta O O O Ta O O O O O Ta Ta Ta O O O O", "tags": "111110011001101000000000011101110111111111001001100110110110101100000001212111111121211212121212122122221121111111212222212221112212211122221222111111111111111111111111111111111111111111", "positions_angstrom": [[1.292, 10.256, 11.894], [2.547, 3.198, 14.76], [7.964, 9.26, 13.184], [2.459, 9.356, 12.56], [4.707, 0.569, 10.683], [8.188, 0.898, 7.113], [1.486, 5.811, 5.464], [8.934, 6.991, 17.361], [8.883, 7.033, 12.473], [5.612, 6.841, 7.461], [10.018, 4.666, 8.724], [8.257, 3.569, 10.203], [8.326, 7.704, 16.059], [2.063, 1.444, 8.084], [8.753, 9.048, 10.624], [3.98, 1.221, 6.136], [5.26, 0.381, 6.706], [0.76, 6.857, 7.78], [5.217, 0.581, 8.307], [10.128, 4.132, 6.217], [8.543, 2.496, 7.44], [6.962, 6.324, 8.259], [1.515, 7.2, 6.373], [6.756, 0.891, 6.301], [4.861, 9.972, 9.415], [1.452, 5.13, 11.709], [8.805, 2.037, 10.429], [5.963, 1.565, 11.127], [9.312, 0.175, 6.139], [0.422, 3.922, 12.125], [7.052, 5.156, 12.048], [5.737, 3.162, 10.793], [3.102, 7.544, 6.587], [10.498, 9.343, 12.389], [6.282, 1.427, 12.696], [5.166, 2.404, 14.785], [6.205, 9.232, 9.964], [0.13, 2.411, 12.701], [1.552, 10.357, 10.284], [10.142, 1.56, 9.539], [6.481, 5.459, 9.551], [6.382, 1.483, 14.294], [1.259, 4.335, 6.178], [4.125, 8.691, 8.722], [1.546, 5.429, 10.113], [7.865, 5.227, 7.394], [2.407, 1.551, 6.454], [6.686, 7.055, 14.02], [7.77, 6.046, 13.204], [0.943, 5.465, 8.601], [9.067, 4.085, 7.473], [7.706, 9.153, 9.408], [7.922, 7.182, 18.609], [0.387, 9.993, 8.003], [9.037, 8.637, 12.151], [1.283, 1.298, 12.38], [1.448, 0.438, 5.758], [7.398, 1.201, 10.406], [1.226, 6.633, 12.314], [7.754, 7.709, 8.692], [9.29, 1.911, 11.958], [8.077, 10.421, 8.458], [6.874, 4.34, 10.659], [2.929, 4.639, 14.114], [0.643, 8.482, 5.821], [5.111, 9.277, 6.382], [0.287, 9.986, 6.38], [4.492, 8.036, 7.265], [2.027, 2.975, 5.72], [0.948, 0.635, 9.005], [1.867, 4.512, 7.681], [10.314, 2.229, 14.258], [8.511, 9.869, 24.997], [3.549, 3.095, 19.401], [4.63, 9.862, 26.483], [6.024, 2.929, 22.458], [9.867, 1.037, 22.389], [3.428, 2.821, 22.859], [9.118, 2.918, 22.686], [2.391, 3.01, 21.075], [8.61, 0.811, 20.818], [4.766, 8.212, 22.301], [0.676, 1.108, 26.094], [2.179, 9.996, 21.208], [7.396, 1.12, 24.714], [5.957, 6.464, 22.124], [6.038, 1.792, 19.888], [5.928, 1.115, 26.108], [7.861, 4.052, 16.012], [3.268, 6.353, 25.003], [6.018, 10.108, 22.156], [1.821, 9.855, 26.522], [9.69, 3.137, 16.663], [4.63, 6.357, 26.485], [10.186, 5.34, 19.762], [1.822, 6.352, 26.522], [1.201, 4.578, 21.659], [7.075, 6.369, 26.536], [1.825, 2.854, 26.521], [1.982, 5.827, 14.769], [4.68, 4.612, 24.52], [0.678, 8.106, 26.099], [4.676, 1.11, 24.522], [0.677, 4.605, 26.098], [0.882, 0.921, 18.24], [3.576, 1.085, 20.866], [4.633, 2.864, 26.477], [2.618, 8.457, 17.129], [4.235, 9.654, 16.806], [9.774, 8.11, 22.447], [9.002, 6.258, 22.858], [4.913, 1.303, 22.449], [1.361, 5.101, 17.396], [9.474, 4.653, 21.661], [9.923, 1.12, 24.51], [3.478, 6.451, 22.896], [9.928, 8.114, 24.515], [4.68, 8.105, 24.525], [9.88, 9.869, 26.468], [5.927, 4.615, 26.11], [8.513, 6.368, 25.003], [0.017, 7.399, 17.45], [7.398, 8.117, 24.717], [7.076, 2.866, 26.53], [7.073, 9.866, 26.527], [4.165, 10.024, 18.872], [5.118, 4.677, 22.516], [3.169, 8.156, 21.072], [2.149, 1.105, 24.706], [9.882, 6.363, 26.476], [0.606, 9.719, 22.388], [8.511, 2.869, 24.999], [3.266, 9.856, 25.005], [8.615, 9.853, 22.88], [3.865, 4.927, 18.435], [5.916, 8.31, 20.507], [9.925, 4.617, 24.514], [2.154, 8.104, 24.713], [7.398, 4.622, 24.719], [2.15, 4.605, 24.708], [2.522, 6.15, 19.389], [9.884, 2.865, 26.47], [5.929, 8.112, 26.112], [3.266, 2.857, 25.0], [2.319, 6.265, 21.224], [4.457, 1.374, 18.869], [6.378, 5.402, 16.289], [0.709, 0.597, 16.252], [5.154, 6.458, 15.409], [2.108, 7.768, 13.574], [8.967, 3.161, 19.647], [0.968, 2.809, 19.068], [5.182, 1.03, 17.14], [9.31, 1.0, 17.904], [8.42, 8.135, 20.915], [10.412, 4.248, 18.317], [7.256, 10.232, 19.055], [4.479, 5.032, 14.361], [1.036, 8.078, 15.049], [0.74, 7.183, 21.528], [8.344, 5.03, 14.309], [7.202, 2.86, 17.603], [2.805, 4.652, 12.481], [7.858, 1.82, 18.976], [5.534, 5.728, 19.17], [3.658, 2.104, 15.885], [6.186, 10.46, 14.825], [7.7, 5.13, 20.835], [1.227, 10.006, 19.495], [9.6, 1.34, 15.783], [2.751, 1.383, 17.623], [7.717, 2.183, 14.958], [8.666, 10.206, 15.528], [7.407, 9.745, 20.806], [5.655, 8.331, 16.099], [3.439, 0.254, 15.377], [3.813, 7.605, 14.229], [3.745, 4.746, 21.102], [8.993, 5.353, 17.221], [6.871, 6.619, 20.096], [1.675, 6.968, 16.57], [7.354, 8.952, 14.957], [4.186, 3.53, 17.047], [1.104, 1.53, 21.546], [3.56, 9.925, 22.901], [3.753, 6.245, 16.768]]}, "structure_after_r2SCAN": {"cell_angstrom": [10.5, 10.5, 32.0], "elements": "Si O O O O Si O Si O O O O O O O O Si O O O O Si Si O Si Si Si Si O O O O O O O O O Si O O O Si Si O O O Si O Si Si Si Si O O Si O O O O O O O Si Si O O Si Si O Si O O Hf O O O Hf O O Hf O Hf Hf Hf O O O Hf Hf Hf O O O O O O O O O O O Hf O Hf Hf O O O Hf Hf O Hf O Hf O O O O O Hf Hf O O O O O Hf O O O O Hf Hf O Hf O O O O O O O Hf Hf Ta Ta O O Ta Ta O O O O O Ta O O O O O O O Ta O Ta O O O Ta O O O Ta O O O O O Ta Ta Ta O O O O", "tags": "111110011001101000000000011101110111111111001001100110110110101100000001212111111121211212121212122122221121111111212222212221112212211122221222111111111111111111111111111111111111111111", "positions_angstrom": [[1.401, 10.336, 11.839], [2.827, 3.405, 14.909], [8.089, 9.4, 13.143], [2.581, 9.498, 12.549], [4.744, 0.591, 10.681], [8.188, 0.898, 7.113], [1.486, 5.811, 5.464], [9.168, 7.229, 17.338], [8.986, 7.157, 12.368], [5.612, 6.841, 7.461], [10.018, 4.666, 8.724], [8.283, 3.594, 10.214], [8.508, 7.88, 16.029], [2.063, 1.444, 8.084], [8.803, 9.13, 10.575], [3.98, 1.221, 6.136], [5.26, 0.381, 6.706], [0.76, 6.857, 7.78], [5.217, 0.581, 8.307], [10.128, 4.132, 6.217], [8.543, 2.496, 7.44], [6.962, 6.324, 8.259], [1.515, 7.2, 6.373], [6.756, 0.891, 6.301], [4.861, 9.972, 9.415], [1.573, 5.232, 11.706], [8.838, 2.067, 10.456], [5.993, 1.596, 11.128], [9.312, 0.175, 6.139], [0.525, 4.024, 12.049], [7.125, 5.251, 12.029], [5.773, 3.201, 10.814], [3.102, 7.544, 6.587], [10.596, 9.454, 12.331], [6.314, 1.49, 12.698], [5.436, 2.617, 14.826], [6.211, 9.233, 9.959], [0.263, 2.512, 12.611], [1.63, 10.339, 10.227], [10.156, 1.558, 9.551], [6.488, 5.467, 9.551], [6.609, 1.673, 14.262], [1.259, 4.335, 6.178], [4.125, 8.691, 8.722], [1.594, 5.496, 10.096], [7.865, 5.227, 7.394], [2.407, 1.551, 6.454], [6.844, 7.195, 13.973], [7.893, 6.185, 13.12], [0.943, 5.465, 8.601], [9.067, 4.085, 7.473], [7.712, 9.157, 9.399], [8.252, 7.53, 18.641], [0.387, 9.993, 8.003], [9.137, 8.761, 12.094], [1.394, 1.409, 12.208], [1.448, 0.438, 5.758], [7.44, 1.221, 10.434], [1.4, 6.74, 12.316], [7.754, 7.709, 8.692], [9.372, 1.997, 11.972], [8.077, 10.421, 8.458], [6.91, 4.376, 10.674], [3.126, 4.799, 14.138], [0.643, 8.482, 5.821], [5.111, 9.277, 6.382], [0.287, 9.986, 6.38], [4.492, 8.036, 7.265], [2.027, 2.975, 5.72], [0.948, 0.635, 9.005], [1.867, 4.512, 7.681], [10.617, 2.371, 14.186], [8.915, 10.4, 25.033], [3.49, 3.553, 19.423], [5.034, 10.393, 26.519], [6.419, 3.375, 22.446], [10.198, 1.55, 22.362], [3.863, 3.34, 22.94], [9.558, 3.451, 22.695], [2.728, 3.471, 21.252], [8.944, 1.281, 20.766], [5.123, 8.662, 22.33], [1.08, 1.639, 26.13], [2.579, 10.491, 21.124], [7.8, 1.651, 24.75], [6.336, 6.88, 22.184], [6.205, 2.352, 19.689], [6.332, 1.646, 26.143], [8.161, 4.273, 15.898], [3.672, 6.884, 25.039], [6.399, 10.589, 22.188], [2.225, 10.386, 26.557], [9.93, 3.358, 16.535], [5.034, 6.888, 26.52], [10.599, 5.488, 19.912], [2.227, 6.884, 26.557], [1.643, 5.034, 21.878], [7.48, 6.9, 26.571], [2.23, 3.385, 26.556], [2.188, 5.988, 14.794], [5.084, 5.144, 24.555], [1.083, 8.637, 26.134], [5.081, 1.641, 24.558], [1.082, 5.137, 26.133], [1.028, 1.15, 18.183], [3.948, 1.63, 20.929], [5.038, 3.396, 26.512], [2.877, 8.581, 17.215], [4.444, 9.845, 16.991], [10.191, 8.648, 22.463], [9.295, 6.873, 22.993], [5.295, 1.761, 22.494], [1.559, 5.354, 17.442], [9.998, 5.309, 21.931], [10.327, 1.651, 24.546], [3.863, 6.927, 22.917], [10.332, 8.645, 24.55], [5.085, 8.636, 24.561], [10.285, 10.4, 26.504], [6.331, 5.146, 26.145], [8.918, 6.9, 25.038], [0.238, 7.642, 17.435], [7.803, 8.648, 24.753], [7.48, 3.398, 26.565], [7.477, 10.398, 26.562], [4.177, 10.493, 19.018], [5.489, 5.109, 22.549], [3.474, 8.59, 21.12], [2.554, 1.636, 24.742], [10.286, 6.894, 26.512], [1.019, 10.172, 22.356], [8.916, 3.401, 25.034], [3.67, 10.387, 25.04], [9.004, 10.371, 22.905], [4.263, 5.241, 18.473], [6.285, 8.706, 20.595], [10.329, 5.148, 24.549], [2.558, 8.635, 24.749], [7.802, 5.153, 24.754], [2.554, 5.136, 24.744], [2.906, 6.512, 19.404], [10.288, 3.396, 26.506], [6.333, 8.644, 26.148], [3.67, 3.388, 25.035], [2.707, 6.712, 21.226], [4.544, 1.9, 18.852], [6.616, 5.575, 16.229], [0.899, 0.75, 16.194], [5.393, 6.646, 15.363], [2.296, 7.898, 13.572], [8.948, 3.591, 19.223], [0.977, 2.96, 19.037], [5.355, 1.183, 17.219], [9.476, 1.214, 17.806], [8.826, 8.607, 20.937], [10.569, 4.477, 18.382], [7.421, 10.614, 19.125], [4.678, 5.218, 14.333], [1.272, 8.247, 15.066], [1.006, 7.439, 21.599], [8.575, 5.215, 14.193], [7.342, 2.921, 17.227], [2.904, 4.722, 12.518], [7.962, 2.126, 18.737], [5.935, 6.03, 19.284], [3.956, 2.254, 15.944], [6.415, 10.676, 14.882], [8.24, 5.63, 20.945], [1.378, 10.382, 19.591], [9.826, 1.543, 15.705], [2.861, 1.748, 17.605], [8.001, 2.38, 14.75], [8.884, 10.389, 15.449], [7.783, 10.196, 20.86], [5.821, 8.518, 16.125], [3.676, 0.427, 15.509], [4.013, 7.751, 14.174], [4.124, 5.183, 21.132], [9.19, 5.588, 17.224], [7.262, 6.997, 20.179], [1.9, 7.12, 16.592], [7.552, 9.16, 14.943], [4.641, 3.537, 17.357], [1.477, 1.974, 21.618], [3.943, 10.415, 22.907], [4.007, 6.356, 16.773]]}, "run_times": ["melt and quench of 2 cells with the learned potential PET-MAD, 64 runs (186 atoms): 2,757 to 5,511 s each on 4 vCPUs (AMD EPYC, Intel Xeon).", "r²SCAN relaxation, 128 runs (186 atoms): 140 to 1,916 s each on 16 vCPUs (AMD EPYC, Intel Xeon).", "HSE06 single point, 4 runs (186 atoms): 699 to 1,373 s each on 16 vCPUs (AMD EPYC, Intel Xeon)."]}